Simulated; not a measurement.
{"material": "amorphous Nb₀.₆Ge₀.₄O₂.₃ on Si", "family": "amorphous insulators on silicon, germanium and other cubic channels", "design": {"channel": "Si", "host": "Nb", "guest": "Ge", "share": 0.4, "nitrogen": 0}, "what": "one cell of amorphous Nb₀.₆Ge₀.₄O₂.₃", "formula": "Nb18Ge12O69", "method": "Quenched from the melt with the learned potential PET-MAD, which also gave the vibrations, and relaxed with its cell in r²SCAN (our DFT code). The gap with vibrations is from one snapshot, so its difference from the gap at rest is noisy. A gap is at Γ. It passes over one filled level for every 20 anions, and up to as many empty ones that are spread over fewer than ten atoms. The number of empty levels that are passed over is 0 in r²SCAN, 0 in HSE06, and in dielectric-dependent PBE0 0 at rest and 3 in the snapshot. So those four gaps may not all end on the same level. With no empty level passed over in each, and the same filled ones, the gaps would be 3.59, 4.65, 5.84 and 5.46 eV. Our DFT code is version 0.2.0, and VASP is version 6.6.1, in our patched build r10. PET-MAD gives forces in two ways, as the gradient of its energy and by a quicker direct prediction, which needn't agree with it. This cell was quenched with the gradient, and the glasses in the method's own check against measurements with the direct forces. The optical permittivity is from r²SCAN in VASP.", "check_against_measurements": {"summary": "This method failed its check, against internal photoemission from one group on 12 channels and photoemission from seven groups on silicon. Between channels, a change in the insulator's conduction edge over the channel's valence edge was 0.68 eV off (root mean square), where 0.5 was allowed and predicting no change gives 0.70. A change of insulator was 0.69 eV off for electrons, against 0.64, and 0.87 for holes, against 0.92. Without silica, both were about twice as far off as predicting no change. Against internal photoemission, the conduction edges of insulators other than silica lay 0.5 eV too low on silicon, on average, and 0.5 eV too high on germanium. Barriers for holes were 0.7 eV too high on average, and Al₂O₃'s and HfO₂'s on silicon 0.9 to 2.3 eV too high. Nine of the alloy channels weren't compared, SiGe among them. The channel's gap, which the barrier for electrons subtracts, is unchecked, as are the density, the permittivity and the bonds.", "properties": {}}, "caveats": ["By our own rule, a cell is partly crystallised if its cations' strongest Bragg peak is over half a perfect crystal's. Glassy ones have 0.15 to 0.4 of it, and some lie between.", "The hybrid's gaps of these glasses can miss those of real films by about 2 eV either way. Silica's is 9.9 eV against a measured 8.9 (Afanas'ev and Stesmans, 2000)."], "quench_ps": 14.1, "partly_crystallised": false, "density_g_cm3": 3.839, "optical_permittivity_zz": 3.374, "gap_ev": {"r2scan": 3.591, "hse06": 4.653, "dielectric_dependent_pbe0": 5.844, "dielectric_dependent_pbe0_with_vibrations": 5.686}, "cations": {"Ge": {"anions_around": 4.167, "median_bond_angstrom": 1.758}, "Nb": {"anions_around": 5.222, "median_bond_angstrom": 1.941}}, "largest_force_left_ev_angstrom": 0.052, "structure_from_learned_potential": {"lattice_angstrom": [[11.601, 0.0, 0.0], [0.0, 11.601, 0.0], [0.0, 0.0, 11.601]], "sites_fractional": [["O", 0.5835, 0.6501, 0.8405], ["Ge", 0.0842, 0.1854, 0.7601], ["Nb", 0.4434, 0.537, 0.8237], ["O", 0.3124, 0.4497, 0.86], ["O", 0.1922, 0.1449, 0.6625], ["O", 0.9178, 0.2201, 0.2314], ["O", 0.333, 0.7831, 0.5629], ["Ge", 0.8748, 0.8285, 0.9741], ["O", 0.9038, 0.9676, 0.0149], ["O", 0.9422, 0.1867, 0.7104], ["Nb", 0.3552, 0.1243, 0.6539], ["O", 0.2184, 0.2843, 0.0048], ["O", 0.9465, 0.746, 0.1056], ["O", 0.1151, 0.0962, 0.8783], ["O", 0.5436, 0.1565, 0.6274], ["Nb", 0.4852, 0.4322, 0.1003], ["O", 0.4863, 0.2548, 0.2056], ["O", 0.1067, 0.4621, 0.3912], ["Nb", 0.6493, 0.1071, 0.5249], ["O", 0.7387, 0.1187, 0.121], ["O", 0.3869, 0.9736, 0.6815], ["Nb", 0.8571, 0.7042, 0.2438], ["O", 0.3085, 0.0522, 0.0191], ["O", 0.7484, 0.9953, 0.597], ["Nb", 0.6328, 0.1647, 0.2351], ["O", 0.097, 0.0935, 0.121], ["O", 0.8049, 0.5631, 0.1853], ["O", 0.1934, 0.5255, 0.6107], ["Nb", 0.5539, 0.2603, 0.8386], ["O", 0.7008, 0.3069, 0.2585], ["Ge", 0.1803, 0.395, 0.907], ["O", 0.0059, 0.3352, 0.5343], ["O", 0.1038, 0.3538, 0.2131], ["O", 0.3747, 0.6274, 0.7113], ["O", 0.5566, 0.7179, 0.5176], ["O", 0.739, 0.7666, 0.0015], ["O", 0.1053, 0.3337, 0.7927], ["Nb", 0.8643, 0.9108, 0.6779], ["O", 0.9949, 0.7568, 0.9054], ["O", 0.9207, 0.8998, 0.4694], ["O", 0.9336, 0.215, 0.9875], ["Nb", 0.9044, 0.1158, 0.0931], ["Ge", 0.8544, 0.5408, 0.6624], ["O", 0.2156, 0.7467, 0.0215], ["O", 0.3335, 0.4452, 0.1489], ["Nb", 0.0057, 0.3159, 0.323], ["Ge", 0.1844, 0.1383, 0.0033], ["O", 0.9434, 0.5699, 0.7808], ["Nb", 0.7266, 0.4672, 0.3034], ["O", 0.9907, 0.9784, 0.7138], ["O", 0.6406, 0.4771, 0.4464], ["Nb", 0.3844, 0.2092, 0.3399], ["O", 0.5539, 0.1673, 0.3904], ["O", 0.957, 0.0022, 0.255], ["Nb", 0.0985, 0.6601, 0.0439], ["O", 0.7795, 0.8451, 0.2654], ["O", 0.7747, 0.2176, 0.5323], ["O", 0.7542, 0.6419, 0.3768], ["O", 0.5814, 0.8516, 0.7264], ["O", 0.9446, 0.5595, 0.543], ["Nb", 0.6289, 0.7932, 0.8738], ["Ge", 0.0172, 0.7018, 0.7641], ["O", 0.8113, 0.3993, 0.6803], ["Nb", 0.1248, 0.0533, 0.2881], ["O", 0.3555, 0.1594, 0.4928], ["Ge", 0.0502, 0.8111, 0.4371], ["O", 0.5501, 0.3275, 0.9906], ["Nb", 0.2338, 0.4938, 0.2763], ["Ge", 0.072, 0.481, 0.5344], ["O", 0.3957, 0.2142, 0.7803], ["Ge", 0.8437, 0.9589, 0.3442], ["Ge", 0.664, 0.6183, 0.4994], ["Nb", 0.4818, 0.8468, 0.5934], ["O", 0.0834, 0.167, 0.3849], ["O", 0.3127, 0.344, 0.3507], ["O", 0.9857, 0.7154, 0.3372], ["O", 0.5385, 0.9591, 0.5009], ["Ge", 0.2425, 0.6755, 0.6259], ["O", 0.5119, 0.8614, 0.9659], ["O", 0.5274, 0.0351, 0.167], ["Nb", 0.4651, 0.0093, 0.0243], ["O", 0.1094, 0.517, 0.9602], ["O", 0.874, 0.4175, 0.3481], ["O", 0.9267, 0.76, 0.6576], ["O", 0.1199, 0.7222, 0.5293], ["Ge", 0.8815, 0.2844, 0.6156], ["O", 0.6921, 0.2268, 0.7996], ["O", 0.7942, 0.8665, 0.8259], ["O", 0.1644, 0.7139, 0.7541], ["O", 0.5361, 0.1036, 0.9275], ["O", 0.5305, 0.4177, 0.767], ["O", 0.7311, 0.622, 0.6349], ["O", 0.5854, 0.493, 0.2066], ["O", 0.4706, 0.5491, 0.9925], ["O", 0.1408, 0.9128, 0.3686], ["O", 0.2823, 0.1003, 0.2685], ["O", 0.3131, 0.5897, 0.356], ["O", 0.1335, 0.5971, 0.1875], ["O", 0.732, 0.0589, 0.357]]}, "structure_after_r2scan": {"lattice_angstrom": [[11.182, 0.033, -0.202], [0.033, 11.666, 0.112], [-0.202, 0.112, 12.099]], "sites_fractional": [["O", 0.5772, 0.6554, 0.8458], ["Ge", 0.0843, 0.1703, 0.7636], ["Nb", 0.4397, 0.5377, 0.8315], ["O", 0.3067, 0.4436, 0.8605], ["O", 0.1972, 0.1386, 0.6722], ["O", 0.9212, 0.2235, 0.2282], ["O", 0.3368, 0.7812, 0.5712], ["Ge", 0.8765, 0.8305, 0.9815], ["O", 0.9015, 0.9687, 0.024], ["O", 0.9407, 0.1748, 0.6997], ["Nb", 0.3632, 0.13, 0.6444], ["O", 0.2213, 0.2792, 0.004], ["O", 0.9463, 0.7456, 0.1045], ["O", 0.1144, 0.0906, 0.8857], ["O", 0.5506, 0.158, 0.6092], ["Nb", 0.4783, 0.4358, 0.0987], ["O", 0.4784, 0.2563, 0.2038], ["O", 0.1062, 0.4618, 0.3895], ["Nb", 0.6549, 0.1046, 0.5149], ["O", 0.7335, 0.1275, 0.1221], ["O", 0.3976, 0.9797, 0.6631], ["Nb", 0.8695, 0.7024, 0.2444], ["O", 0.3034, 0.0434, 0.0308], ["O", 0.7624, 0.0042, 0.5996], ["Nb", 0.6289, 0.1696, 0.2334], ["O", 0.097, 0.0937, 0.125], ["O", 0.8133, 0.5624, 0.1912], ["O", 0.1992, 0.532, 0.5976], ["Nb", 0.5532, 0.2664, 0.8528], ["O", 0.7008, 0.3088, 0.2584], ["Ge", 0.173, 0.3847, 0.9044], ["O", 0.0173, 0.3333, 0.5358], ["O", 0.1248, 0.3309, 0.2344], ["O", 0.3693, 0.6249, 0.7183], ["O", 0.5602, 0.7253, 0.5024], ["O", 0.7373, 0.762, 0.9942], ["O", 0.1002, 0.3191, 0.7935], ["Nb", 0.864, 0.926, 0.7033], ["O", 0.9887, 0.7488, 0.9083], ["O", 0.9226, 0.9007, 0.4546], ["O", 0.9369, 0.2144, 0.9926], ["Nb", 0.9034, 0.1177, 0.0958], ["Ge", 0.8514, 0.5328, 0.6568], ["O", 0.2187, 0.7076, 0.0285], ["O", 0.3227, 0.4507, 0.1471], ["Nb", 0.0101, 0.3062, 0.3291], ["Ge", 0.1795, 0.1359, 0.0091], ["O", 0.9325, 0.5707, 0.7761], ["Nb", 0.7281, 0.4693, 0.3012], ["O", 0.0072, 0.9742, 0.7337], ["O", 0.6356, 0.4833, 0.4323], ["Nb", 0.3849, 0.2252, 0.345], ["O", 0.5518, 0.1727, 0.3852], ["O", 0.9558, 0.0047, 0.2495], ["Nb", 0.0863, 0.638, 0.0393], ["O", 0.7831, 0.8406, 0.256], ["O", 0.783, 0.2186, 0.5168], ["O", 0.763, 0.6423, 0.3716], ["O", 0.5928, 0.8444, 0.7163], ["O", 0.9443, 0.56, 0.5453], ["Nb", 0.6254, 0.7978, 0.8721], ["Ge", 0.0053, 0.7035, 0.7682], ["O", 0.8168, 0.3896, 0.6733], ["Nb", 0.1257, 0.0557, 0.2904], ["O", 0.3474, 0.1775, 0.492], ["Ge", 0.0563, 0.818, 0.4348], ["O", 0.5495, 0.3332, 0.0004], ["Nb", 0.2285, 0.4976, 0.2722], ["Ge", 0.0737, 0.4806, 0.5266], ["O", 0.4117, 0.2138, 0.7699], ["Ge", 0.8427, 0.9554, 0.3345], ["Ge", 0.6662, 0.6211, 0.4852], ["Nb", 0.4914, 0.8474, 0.5871], ["O", 0.0757, 0.1552, 0.3934], ["O", 0.3357, 0.37, 0.3555], ["O", 0.0048, 0.7172, 0.336], ["O", 0.5487, 0.9606, 0.496], ["Ge", 0.2378, 0.6791, 0.6315], ["O", 0.5096, 0.8711, 0.9549], ["O", 0.5289, 0.0312, 0.1707], ["Nb", 0.4662, 0.0091, 0.0317], ["O", 0.0929, 0.4996, 0.9556], ["O", 0.8754, 0.4107, 0.3548], ["O", 0.9053, 0.773, 0.6727], ["O", 0.1101, 0.7439, 0.5466], ["Ge", 0.8886, 0.2799, 0.6065], ["O", 0.6899, 0.2217, 0.812], ["O", 0.7917, 0.8862, 0.8425], ["O", 0.1576, 0.7065, 0.7553], ["O", 0.528, 0.1162, 0.9465], ["O", 0.5371, 0.4236, 0.7827], ["O", 0.7222, 0.6097, 0.6218], ["O", 0.5846, 0.4947, 0.2012], ["O", 0.4617, 0.5529, 0.9937], ["O", 0.1524, 0.9152, 0.3664], ["O", 0.2819, 0.1148, 0.2748], ["O", 0.298, 0.6132, 0.3302], ["O", 0.098, 0.5713, 0.1807], ["O", 0.73, 0.0559, 0.3515]]}, "run_times": ["r²SCAN and HSE06 on the channel's crystal in our DFT code (8 atoms): 26 s on 16 vCPUs (Intel Xeon).", "melt and quench of the insulator on the channel with PET-MAD, 10 runs (213 atoms): 1,018 to 1,329 s each on 16 vCPUs (AMD EPYC).", "r²SCAN relaxation of the stack in our DFT code, 10 runs (213 atoms): 157 to 333 s each on 16 vCPUs (AMD EPYC, Intel Xeon).", "melt, quench and vibrations of the glass with PET-MAD, on its energy's gradient, 6 runs (99 atoms): 3,413 to 4,189 s each on 4 vCPUs (AMD EPYC).", "r²SCAN relaxation of the glass in our DFT code, 6 runs (99 atoms): 211 to 342 s each on 16 vCPUs (AMD EPYC, Intel Xeon).", "levels of the glass in our DFT code, once with HSE06 and twice with dielectric-dependent PBE0, 6 runs (99 atoms): 246 to 1,143 s each on 16 vCPUs (AMD EPYC, Intel Xeon)."]}